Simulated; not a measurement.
{"formula": "Cr4V2O9", "space_group": "P-3c1", "property": "refractive index and optical absorption", "method": {"name": "r²SCAN+U by independent particles, moved to HSE06's gap, without excitons, local fields, phonons or spin–orbit coupling", "program": "dft", "known_error": "We have no test on magnets, and in our tests on 54 other crystals with direct gaps over 1.2 eV, it missed the refractive index measured below the gap by 3% on average."}, "notes": ["In a magnet one shift for all transitions is crude, and those within an ion's own shell, which colour many such crystals, are missing.", "The onsets share the error of HSE06's gap. In our tests on 44 magnetic insulators of 3d metals, HSE06 missed the measured gap, mostly an edge of absorption, by 0.7 eV on average, and was usually too wide.", "The remaining notes are on the crystal's structure and ground state.", "In our tests on oxides, the gap in r²SCAN with a U missed measured ones by 0.5 eV on average, and was about as often too wide as too narrow.", "r²SCAN+U can choose the wrong magnetic order, or give one to a crystal that really has none."], "values": {"refractive_index_at_long_wavelengths": 2.29, "electronic_permittivity": 5.26, "refractive_index_at_589_nm": 2.39, "refractive_index_at_589_nm_by_polarisation": {"across c": 2.38, "along c": 2.41}, "birefringence_at_long_wavelengths": 0.016, "birefringence_at_589_nm": 0.024, "abbe_number": 16, "onset_of_direct_absorption_at_1_per_μm_eV": 2.96, "onset_above_band_gap_eV": 0.06, "onset_of_direct_absorption_at_10_per_μm_eV": 3.89, "direct_absorption_at_589_nm_per_μm": 0, "efficiency_of_an_ideal_solar_cell_0.5_μm_thick_by_direct_absorption_percent": 2.6}, "structure": {"cell": {"a": 4.987, "c": 13.743}, "sites": [["Cr", "4d", "1/3", "2/3", 0.0134], ["Cr", "4d", "1/3", "2/3", 0.3186], ["V", "4c", 0, 0, 0.1491], ["O", "6f", 0.3064, 0, 0.25], ["O", "12g", 0.0268, 0.3635, 0.9174]], "relaxed_in": "r²SCAN+U (U = 1 eV on Cr and 1 eV on V)", "starting_structure": "a calculated one from the Alexandria database"}, "ground_state": {"method": "r²SCAN+U", "program": "dft", "energy_above_hull_meV_per_atom": 8, "magnetic_order": "antiferromagnetic"}, "notes_on_the_results": {"notes": ["Every transition is moved up by 1.45 eV, which makes the least direct gap 2.94 eV, as in HSE06. The band gap in HSE06 is 2.90 eV, and without phonons nothing is absorbed between the two.", "The transition across r²SCAN+U's least direct gap, at K, is forbidden or nearly so: its Kane energy 2|p|²/m is under 0.01 eV. No transition at that point up to 3.0 eV higher has a mean Kane energy of 1 eV.", "The polarisations' onsets lie close together: their spread, from where one reaches 1 per μm to where all do, is 0.03 eV.", "Up to 10 eV, the mean ε₂, smoothed by 0.1 eV, has peaks of 0.50 at 3.1 eV, 4.6 at 4.0 eV, 7.8 at 7.5 eV and 6.2 at 9.5 eV.", "Sunlight (AM1.5G) offers 2.4 mA/cm² above the band gap of 2.90 eV, of which a film 500 nm thick on a mirror, with no reflection at its front, absorbs 1.1. With only the radiative loss of a perfect absorber with that gap, a film's efficiency would be 2.6%."]}, "run_times": {"this_property": ["HSE06 single point with band energies (30 atoms, 36 k-points, bands at 4 k-points, spin-polarised): 2.6 min on 16 vCPUs (AMD EPYC).", "r²SCAN+U single point with independent-particle optics (30 atoms, 144 k-points, 269 bands, k·p interpolation between the k-points, spin-polarised): 1.9 min on 16 vCPUs (AMD EPYC).", "r²SCAN+U single point with independent-particle optics (30 atoms, 144 k-points, 1 k-point for the optics, 97 empty bands, spin-polarised): 68 s on 16 vCPUs (AMD EPYC).", "Together these used 89 vCPU-minutes."]}}